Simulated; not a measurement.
{"formula": "Y2Ag3MgSe6", "space_group": "C2/m", "property": "electric field gradients and quadrupole couplings", "method": {"name": "r²SCAN", "program": "dft", "known_error": "In our tests on 74 crystals, 83 quadrupole couplings of various elements lay typically 10% from the measured ones, and within 25% four times in five, though small ones can be far off."}, "notes": ["The gradients are for atoms at rest. Vzz is the tensor's principal value of largest size. A coupling is the size of eQVzz/h, for the isotope's tabulated quadrupole moment Q (Stone, IAEA, INDC(NDS)-0833, 2021). A site's number counts its element's sites in the structure's order."], "values": {"sites": {"Ag1": {"Vzz_1e21_V_per_m2": 4.6, "asymmetry": 0.36}, "Ag2": {"Vzz_1e21_V_per_m2": 5.1, "asymmetry": 0.2}, "Y": {"Vzz_1e21_V_per_m2": 2.25, "asymmetry": 0.27}, "Mg": {"Vzz_1e21_V_per_m2": -1.26, "asymmetry": 0.19, "Vzz_axis": "towards a neighbouring Se", "isotope": "25Mg", "quadrupole_coupling_size_MHz": 6.04, "highest_NQR_line_MHz": 1.8}, "Se1": {"Vzz_1e21_V_per_m2": -6.21, "asymmetry": 0.33}, "Se2": {"Vzz_1e21_V_per_m2": -6.82, "asymmetry": 0.21}, "Se3": {"Vzz_1e21_V_per_m2": -13.9, "asymmetry": 0.2}}}, "structure": {"cell": {"a": 18.77, "b": 4.057, "c": 7.649, "beta": 102.73}, "sites": [["Ag", "2a", 0, 0, 0], ["Ag", "4i", 0.3441, 0, 0.6683], ["Y", "4i", 0.3379, 0, 0.1658], ["Mg", "2c", 0, 0, 0.5], ["Se", "4i", 0.1471, 0, 0.5699], ["Se", "4i", 0.1809, 0, 0.1045], ["Se", "4i", 0.4942, 0, 0.2374]], "relaxed_in": "r²SCAN", "starting_structure": "a calculated one from the Alexandria database"}, "ground_state": {"method": "r²SCAN", "program": "dft", "energy_above_hull_meV_per_atom": 85, "magnetic_order": "none"}, "notes_on_the_results": {"notes": ["At Ag1, Ag2, Y, Se1, Se2 and Se3, a coarser mesh of k-points may change the gradient by up to a quarter, or by 0.04 × 10²¹ V/m² where it is small.", "The remaining notes are on the crystal's structure and ground state.", "The ground state's Fermi level lies about 0.4 eV below a gap of about 1.8 eV, with 1 hole between them for every 12 atoms."]}, "run_times": {"this_property": ["r²SCAN single point with electric field gradients, 2 runs (12 atoms): 28 s (336 k-points) and 48 s (756 k-points) on 16 vCPUs (Intel Xeon)."]}}